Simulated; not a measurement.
{"material": "amorphous SnO₂ on Si", "family": "amorphous insulators on silicon, germanium and other cubic channels", "design": {"channel": "Si", "host": "Sn", "guest": null, "share": 0.5, "nitrogen": 0}, "what": "band alignment of amorphous SnO₂ and Si(001), as the mean of 10 stacks", "method": "A stack is periodic, with two abrupt interfaces on Si(001), and has no native oxide, interlayer, hydrogen or fixed charge. The insulator has just enough extra anions to take the electrons of the faces' cut bonds. The insulator was melted and quenched between the faces by the learned potential PET-MAD, with every mass set to 25 u, under restraints that keep the channel whole, its back bonds free of anions, the anions apart and the film unpolarised. Then r²SCAN relaxed it for up to about eight steps at one k-point, with the channel's inner planes held, and lined up the two sides by the potentials at their atoms. The insulator's edges are medians over 6 cells of the glass alone, which PET-MAD quenched and r²SCAN relaxed. They are from PBE0 with 1/ε∞ of exact exchange, in one snapshot of PET-MAD's zero-point and 300 K vibrations. The channel's edges are HSE06's at r²SCAN's lattice, with the valence edge raised as spin–orbit coupling raises r²SCAN's. The code is our DFT code, but for the channel's lattice and spin–orbit shift and the glass's ε∞, which are VASP's. The optical permittivity is from r²SCAN in VASP.", "check_against_measurements": {"summary": "This method failed its check, against internal photoemission from one group on 12 channels and photoemission from seven groups on silicon. Between channels, a change in the insulator's conduction edge over the channel's valence edge was 0.68 eV off (root mean square), where 0.5 was allowed and predicting no change gives 0.70. A change of insulator was 0.69 eV off for electrons, against 0.64, and 0.87 for holes, against 0.92. Without silica, both were about twice as far off as predicting no change. Against internal photoemission, the conduction edges of insulators other than silica lay 0.5 eV too low on silicon, on average, and 0.5 eV too high on germanium. Barriers for holes were 0.7 eV too high on average, and Al₂O₃'s and HfO₂'s on silicon 0.9 to 2.3 eV too high. Nine of the alloy channels weren't compared, SiGe among them. The channel's gap, which the barrier for electrons subtracts, is unchecked, as are the density, the permittivity and the bonds.", "properties": {}}, "caveats": ["The potential feels no long-range field, and it sets where the ions near the interface end up, and so the interface's dipole. Melting eight pairs again in r²SCAN moved their mean barriers by up to 0.7 eV, and the standard errors leave that out.", "A stack has a gap if r²SCAN gives it over 0.3 eV at its one k-point. The others are averaged in, and the mean is unsound if they are the majority.", "By our own rule, a cell is partly crystallised if its cations' strongest Bragg peak is over half a perfect crystal's. Glassy ones have 0.15 to 0.4 of it, and some lie between.", "The hybrid's gaps of these glasses can miss those of real films by about 2 eV either way. Silica's is 9.9 eV against a measured 8.9 (Afanas'ev and Stesmans, 2000)."], "percent_of_stacks_with_a_gap": 20.0, "channel_gap_ev": 1.117, "values": {"electron_barrier_ev": null, "hole_barrier_ev": null, "insulator_gap_ev": 2.889, "density_g_cm3": 6.07, "optical_permittivity": 4.115}, "standard_errors_of_sampling": {"electron_barrier_ev": 0.107, "hole_barrier_ev": 0.113, "insulator_gap_ev": 0.05, "density_g_cm3": 0.059, "optical_permittivity": 0.047}, "standard_deviation_between_stacks_ev": 0.324, "with_the_glass_edges_from": {"r2scan": {"electron_barrier_ev": null, "hole_barrier_ev": null}, "hse06": {"electron_barrier_ev": null, "hole_barrier_ev": null}, "dielectric_dependent_pbe0_at_rest": {"electron_barrier_ev": null, "hole_barrier_ev": null}}, "partly_crystallised_but_counted_with_the_rest": {"stacks": "0 of 10", "cells_of_the_glass": "0 of 6"}, "definitions": "The barrier for holes is the channel's valence edge less the insulator's, and that for electrons is the insulator's conduction edge less the channel's. By our own rule, the glass's valence edge passes over one filled level for every 20 anions, which in oxides usually puts it 0.2 to 0.7 eV under the highest, and with nitrogen can put it further. Its conduction edge passes over up to as many empty levels that are spread over fewer than ten atoms.", "notes_on_the_results": {"why_null": "Most of this design's stacks have no gap, so charge can cross their interfaces and pin the line-up. The mean barriers are left null, as are those of each stack with no gap."}, "run_times": ["r²SCAN and HSE06 on the channel's crystal in our DFT code (8 atoms): 26 s on 16 vCPUs (Intel Xeon).", "melt, quench and vibrations of the glass with PET-MAD, 6 runs (111 atoms): 838 to 2,584 s each on 4 vCPUs (AMD EPYC, Intel Xeon).", "r²SCAN relaxation of the glass in our DFT code, 6 runs (111 atoms): 96 to 337 s each on 16 vCPUs (AMD EPYC).", "levels of the glass in our DFT code, once with HSE06 and twice with dielectric-dependent PBE0, 6 runs (111 atoms): 281 to 1,157 s each on 16 vCPUs (AMD EPYC, Intel Xeon).", "melt and quench of the insulator on the channel with PET-MAD, 10 runs (224 atoms): 994 to 1,898 s each on 16 vCPUs (AMD EPYC, Intel Xeon).", "r²SCAN relaxation of the stack in our DFT code, 10 runs (224 atoms): 106 to 267 s each on 16 vCPUs (AMD EPYC, Intel Xeon)."]}